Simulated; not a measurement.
{"series": "Ions by the loss of NMe2 from GaMe₃₋ₙ(NMe2)ₙ, in the gas", "what_changes": "the number of Me ligands that NMe2 replaces, n", "about": "These values are gathered from the members' own records, and the series may have further members that aren't given here. A pair of members is compared in the methods that have both. The methods disagree on it if two put it in opposite orders, each by more than any stated margin, and it's otherwise too close to tell if one is within that margin. Signs are counted likewise. A percentage is null where the mean size is within the margin. Agreement between methods doesn't show that they're right.", "quantities": [{"quantity": "the threshold at 0 K of dissociative attachment, with the electron on what is lost, in eV", "methods_and_checks": ["A threshold is the least energy that an electron has to bring for the parts at rest, with no barrier or resonance calculated, and a negative one means that the step gives out energy. Single points in PySCF, in a triple-zeta basis with diffuse functions (quadruple zeta for CCSD(T)), on ωB97X-D3(BJ) structures, with a shared spin–orbit shift and, unless the value is vertical, zero-point energy. A member may never have been made. Each ion has the lowest form that any start reached. Other isomers weren't searched for, and may lie lower. Thresholds of attachment aren't checked against measurements."], "members": [{"member": "e⁻ + GaMe2(NMe2) → GaMe2 + NMe2⁻", "ωB97M-V": 2.93, "PBE0-D3(BJ)": 2.87, "r²SCAN-D4": 2.78, "B2GP-PLYP-D3(BJ)": 3.02, "CCSD(T)": 3.06}, {"member": "e⁻ + GaMe(NMe2)2 → GaMe(NMe2) + NMe2⁻", "ωB97M-V": 2.73, "PBE0-D3(BJ)": 2.64, "r²SCAN-D4": 2.51, "B2GP-PLYP-D3(BJ)": 2.78}, {"member": "e⁻ + Ga(NMe2)3 → Ga(NMe2)2 + NMe2⁻", "ωB97M-V": 2.71, "PBE0-D3(BJ)": 2.6, "r²SCAN-D4": 2.44, "B2GP-PLYP-D3(BJ)": 2.75}], "agreement": {"margin": 0.05, "all methods": {"on_each_member's_sign": {"agree": 3, "disagree": 0}, "on_each_pair's_order": {"agree": 2, "disagree": 0, "too_close_to_tell": 1}}, "PBE0-D3(BJ) against ωB97M-V": {"on_each_member's_sign": {"agree": 3, "disagree": 0}, "on_each_pair's_order": {"agree": 2, "disagree": 0, "too_close_to_tell": 1}, "mean_difference": -0.0867, "mean_absolute_difference_as_percent_of_the_mean_size": 3.1, "mean_absolute_difference_in_changes_between_members_as_percent_of_their_mean_size": 22.7}, "r²SCAN-D4 against ωB97M-V": {"on_each_member's_sign": {"agree": 3, "disagree": 0}, "on_each_pair's_order": {"agree": 2, "disagree": 0, "too_close_to_tell": 1}, "mean_difference": -0.213, "mean_absolute_difference_as_percent_of_the_mean_size": 7.6, "mean_absolute_difference_in_changes_between_members_as_percent_of_their_mean_size": 54.5}, "B2GP-PLYP-D3(BJ) against ωB97M-V": {"on_each_member's_sign": {"agree": 3, "disagree": 0}, "on_each_pair's_order": {"agree": 2, "disagree": 0, "too_close_to_tell": 1}, "mean_difference": 0.06, "mean_absolute_difference_as_percent_of_the_mean_size": 2.2, "mean_absolute_difference_in_changes_between_members_as_percent_of_their_mean_size": 22.7}}}, {"quantity": "the threshold at 0 K of dissociative ionisation, in eV", "methods_and_checks": ["A threshold is the least energy that an electron has to bring for the parts at rest, with no barrier or resonance calculated, and a negative one means that the step gives out energy. Single points in PySCF, in a triple-zeta basis with diffuse functions (quadruple zeta for CCSD(T)), on ωB97X-D3(BJ) structures, with a shared spin–orbit shift and, unless the value is vertical, zero-point energy. A member may never have been made. Each ion has the lowest form that any start reached. Other isomers weren't searched for, and may lie lower. The check that follows covers only the members that are marked as within it. On 16 measured thresholds of dissociative ionisation (of halomethanes, three hydrides and three carbonyls), ωB97M-V is off by a mean of 0.25 eV (2.1%), which passes the limit of 3% that was set beforehand, as do its trends."], "members": [{"member": "e⁻ + GaMe2(NMe2) → GaMe2⁺ + NMe2 + 2 e⁻", "ωB97M-V": 9.28, "PBE0-D3(BJ)": 9.18, "r²SCAN-D4": 9.18, "B2GP-PLYP-D3(BJ)": 9.35, "CCSD(T)": 9.53}, {"member": "e⁻ + GaMe(NMe2)2 → GaMe(NMe2)⁺ + NMe2 + 2 e⁻", "ωB97M-V": 9.27, "PBE0-D3(BJ)": 9.14, "r²SCAN-D4": 9.11, "B2GP-PLYP-D3(BJ)": 9.29}, {"member": "e⁻ + Ga(NMe2)3 → Ga(NMe2)2⁺ + NMe2 + 2 e⁻", "ωB97M-V": 9.37, "PBE0-D3(BJ)": 9.23, "r²SCAN-D4": 9.17, "B2GP-PLYP-D3(BJ)": 9.35}], "agreement": {"margin": 0.05, "all methods": {"on_each_member's_sign": {"agree": 3, "disagree": 0}, "on_each_pair's_order": {"agree": 1, "disagree": 0, "too_close_to_tell": 2}}, "PBE0-D3(BJ) against ωB97M-V": {"on_each_member's_sign": {"agree": 3, "disagree": 0}, "on_each_pair's_order": {"agree": 1, "disagree": 0, "too_close_to_tell": 2}, "mean_difference": -0.123, "mean_absolute_difference_as_percent_of_the_mean_size": 1.3, "mean_absolute_difference_in_changes_between_members_as_percent_of_their_mean_size": 40.0}, "r²SCAN-D4 against ωB97M-V": {"on_each_member's_sign": {"agree": 3, "disagree": 0}, "on_each_pair's_order": {"agree": 1, "disagree": 0, "too_close_to_tell": 2}, "mean_difference": -0.153, "mean_absolute_difference_as_percent_of_the_mean_size": 1.6, "mean_absolute_difference_in_changes_between_members_as_percent_of_their_mean_size": 100.0}, "B2GP-PLYP-D3(BJ) against ωB97M-V": {"on_each_member's_sign": {"agree": 3, "disagree": 0}, "on_each_pair's_order": {"agree": 1, "disagree": 0, "too_close_to_tell": 2}, "mean_difference": 0.0233, "mean_absolute_difference_as_percent_of_the_mean_size": 0.4, "mean_absolute_difference_in_changes_between_members_as_percent_of_their_mean_size": 90.0}}}, {"quantity": "the threshold at 0 K of dissociative attachment, with the electron on what remains, in eV", "methods_and_checks": ["A threshold is the least energy that an electron has to bring for the parts at rest, with no barrier or resonance calculated, and a negative one means that the step gives out energy. Single points in PySCF, in a triple-zeta basis with diffuse functions (quadruple zeta for CCSD(T)), on ωB97X-D3(BJ) structures, with a shared spin–orbit shift and, unless the value is vertical, zero-point energy. A member may never have been made. Each ion has the lowest form that any start reached. Other isomers weren't searched for, and may lie lower. Thresholds of attachment aren't checked against measurements."], "members": [{"member": "e⁻ + GaMe2(NMe2) → GaMe2⁻ + NMe2", "ωB97M-V": 2.42, "PBE0-D3(BJ)": 2.38, "r²SCAN-D4": 2.3, "B2GP-PLYP-D3(BJ)": 2.55, "CCSD(T)": 2.52}, {"member": "e⁻ + GaMe(NMe2)2 → GaMe(NMe2)⁻ + NMe2", "ωB97M-V": 1.91, "PBE0-D3(BJ)": 1.86, "r²SCAN-D4": 1.73, "B2GP-PLYP-D3(BJ)": 2.05}, {"member": "e⁻ + Ga(NMe2)3 → Ga(NMe2)2⁻ + NMe2", "ωB97M-V": 1.49, "PBE0-D3(BJ)": 1.44, "r²SCAN-D4": 1.28, "B2GP-PLYP-D3(BJ)": 1.64}], "agreement": {"margin": 0.05, "all methods": {"on_each_member's_sign": {"agree": 3, "disagree": 0}, "on_each_pair's_order": {"agree": 3, "disagree": 0}}, "PBE0-D3(BJ) against ωB97M-V": {"on_each_member's_sign": {"agree": 3, "disagree": 0}, "on_each_pair's_order": {"agree": 3, "disagree": 0}, "mean_difference": -0.0467, "mean_absolute_difference_as_percent_of_the_mean_size": 2.4, "mean_absolute_difference_in_changes_between_members_as_percent_of_their_mean_size": 1.1}, "r²SCAN-D4 against ωB97M-V": {"on_each_member's_sign": {"agree": 3, "disagree": 0}, "on_each_pair's_order": {"agree": 3, "disagree": 0}, "mean_difference": -0.17, "mean_absolute_difference_as_percent_of_the_mean_size": 8.8, "mean_absolute_difference_in_changes_between_members_as_percent_of_their_mean_size": 9.7}, "B2GP-PLYP-D3(BJ) against ωB97M-V": {"on_each_member's_sign": {"agree": 3, "disagree": 0}, "on_each_pair's_order": {"agree": 3, "disagree": 0}, "mean_difference": 0.14, "mean_absolute_difference_as_percent_of_the_mean_size": 7.2, "mean_absolute_difference_in_changes_between_members_as_percent_of_their_mean_size": 2.2}}}]}